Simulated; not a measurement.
{"formula": "RbNiPO4", "space_group": "R-3", "property": "effective masses", "method": {"name": "r²SCAN+U without spin–orbit coupling or phonons, as the bare bands' conductivity masses, averaged over each edge's carriers at 300 K", "program": "The DFT code and BoltzTraP2 26.3.1"}, "notes": ["A carrier's mass is the harmonic mean over directions.", "The distance to the next band is the least at one k-point, among the states within 0.1 eV of the edge.", "The masses are averaged over magnetic domains.", "The moments are held in their order, which a real crystal may have lost at 300 K. Another order, even of nearly the same energy, can halve or double a heavy mass.", "Values are capped at 50 mₑ. A heavier mass is only rough, and the interpolation's noise can make it far too light.", "These masses can depend strongly on the U, and with the same U two codes differed by a quarter in one of our tests. Real carriers in such a crystal may hop as small polarons, which are left out.", "The remaining notes are on the crystal's structure and ground state.", "In our tests on oxides of divalent Mn or Ni, the gap in r²SCAN with a U was mostly too narrow, by up to 1.8 eV.", "r²SCAN+U can choose the wrong magnetic order, or give one to a crystal that really has none."], "caution": "Some of these results are doubtful; see the notes after them.", "structure": {"cell": {"a": 4.873, "c": 29.16}, "sites": [["Rb", "6c", 0, 0, 0.2105], ["Ni", "6c", 0, 0, 0.3346], ["P", "6c", 0, 0, 0.0582], ["O", "6c", 0, 0, 0.1105], ["O", "18f", 0.0047, 0.3052, 0.9592]], "relaxed_in": "r²SCAN+U (U = 2.4 eV on Ni)", "starting_structure": "a guess, made by putting other elements into another crystal's structure, and relaxing or resizing it with learned potentials"}, "values": {"electron_mass_mₑ": 25, "electron_masses_by_direction_mₑ": {"in the ab plane": 17, "along c": "over 50"}, "electron_density_of_states_mass_mₑ": 17, "effective_density_of_conduction_states_at_300_K_per_cm3": 1.8e+21, "distance_to_the_next_conduction_band_of_its_spin_eV": 0.0, "hole_mass_mₑ": 7.6, "hole_masses_by_direction_mₑ": {"in the ab plane": 5.1, "along c": "over 50"}, "hole_density_of_states_mass_mₑ": 11, "effective_density_of_valence_states_at_300_K_per_cm3": 9.4e+20, "distance_to_the_next_valence_band_of_its_spin_eV": 0.03}, "ground_state": {"method": "r²SCAN+U", "program": "dft", "energy_above_hull_meV_per_atom": 0, "magnetic_order": "antiferromagnetic"}, "notes_on_the_results": {"notes": ["Electrons: 16.8 mₑ in the ab plane and 400 along c, with a harmonic mean of 24.7. Their density-of-states mass, with all bands and valleys, is 17.3 mₑ. At the edge's own wavevector, the next band of its spin lies 0.08 eV higher. Among the states within 0.1 eV of the edge, that vertical distance falls to zero.", "Holes: 5.06 mₑ in the ab plane and 2000 along c, with a harmonic mean of 7.58. Their density-of-states mass, with all bands and valleys, is 11.2 mₑ. At the edge's own wavevector, the next band of its spin lies 0.21 eV lower. Among the states within 0.1 eV of the edge, that vertical distance falls to about 0.03 eV.", "The magnetic cell is twice as large as the crystal's primitive cell. That folds the bands, so the next band can be the same one, brought from another wavevector."], "on_the_method": {"known_error": "We have no test on magnets or on bands as narrow as its electrons' and holes', whose masses depend strongly on the functional and the U, and whose real carriers often hop as small polarons."}}, "run_times": {"this_property": ["r²SCAN+U single point with band energies, 5 runs (28 atoms, 128 k-points, spin-polarised): from 37 s (bands at 1 k-point) to 6.3 min (bands at 320 k-points) on 16 vCPUs, summing to 12 min.", "BoltzTraP2, band interpolation and Boltzmann transport (28 atoms, 24 bands, 334 irreducible k-points): 6 s on 4 vCPUs (Intel Xeon).", "Together these used 3.3 vCPU-hours."]}}